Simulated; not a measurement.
{"formula": "Bi5Nb3O15", "space_group": "Pnc2", "property": "point defect", "of": {"defect": "O vacancy", "site": ["O", "4c", 0.4804, 0.2458, 0.3635]}, "method": {"name": "DD-RSH-CAM supercell at one k-point, with the atoms held where r²SCAN+rVV10 left them after a search in PBEsol, and corrected for its size", "program": "VASP 6.6.1, with our DFT code for the band gap and the permittivities, and pydefect 0.10.1 for the correction", "known_error": "Seven anion vacancies' levels were 0.2 eV from measured ones on average."}, "notes": ["A shallow level's depth isn't the hybrid's own, since the model takes its mass and permittivity from the study in r²SCAN.", "The remaining notes are on the crystal's structure and ground state.", "The gap in r²SCAN+rVV10 is typically 20 to 30% too narrow, by our tests."], "caution": "Some of these results are doubtful; see the notes after them.", "values": {"host_band_gap_eV": 3.17, "stable_charges": [2, 1, 0], "further_charges_may_be_stable": true, "transition_levels": [{"charges": "+2/+1", "above_valence_band_eV": 3.16, "below_conduction_band_eV": 0.01, "kind": "shallow donor"}, {"charges": "+1/0", "above_valence_band_eV": 3.17, "below_conduction_band_eV": 0.0, "kind": "shallow donor"}]}, "structure": {"cell": {"a": 21.428, "b": 5.459, "c": 5.53}, "sites": [["Bi", "2a", 0, 0, 0], ["Bi", "4c", 0.257, 0.0097, 0.0581], ["Bi", "4c", 0.3765, 0.5206, 0.0155], ["Nb", "2b", 0.5, 0, 0.0751], ["Nb", "4c", 0.1093, 0.0004, 0.5808], ["O", "2a", 0, 0, 0.6177], ["O", "4c", 0.0904, 0.771, 0.8681], ["O", "4c", 0.0885, 0.2445, 0.853], ["O", "4c", 0.1919, 0.0082, 0.5864], ["O", "4c", 0.3063, 0.7496, 0.3251], ["O", "4c", 0.3084, 0.2444, 0.3134], ["O", "4c", 0.4117, 0.5922, 0.6356], ["O", "4c", 0.4804, 0.2458, 0.3635]], "relaxed_in": "r²SCAN+rVV10", "starting_structure": "a calculated one from the Materials Project"}, "ground_state": {"method": "r²SCAN+rVV10", "program": "our DFT code", "energy_above_hull_meV_per_atom": 14, "magnetic_order": "none"}, "notes_on_the_results": {"notes": ["The perfect crystal gains by a distortion that a defect or a carrier set off in another calculation, so it is probably unstable at 0 K, and these numbers are for the undistorted form.", "Charges from +2 to 0 were calculated, in a supercell of 184 atoms whose images lie 11.1 Å apart. There, at one mean-value k-point, away from Γ, VASP relaxed eight defect structures with PBEsol, and then, with r²SCAN+rVV10, the best at each charge that the defect held. A relaxation stops, often at its first step in the second functional, once it is predicted to gain under 4 meV more in the first or 8 meV in the second, and that gain is counted. One that runs out of steps may have up to 50 meV left. The size correction (after Kumagai and Oba) uses a static permittivity taken as 26 to over 200 by axis. In our DFT code's perturbation theory with r²SCAN a polar vibration is imaginary, at 133i cm⁻¹, so the crystal has no static permittivity of its own, and that vibration is taken as real and very soft. Of three sites it is on the one that is lowest at a charge of +2, by 2.49 and 2.52 eV in PBEsol. Its other charges were started only there, and on another site its levels may differ. Of the eight sites that O has, only three were calculated.", "VASP then ran DD-RSH-CAM on two of the defect's structures and on the perfect cell, with the atoms held. Those are the states that were stable in r²SCAN or might become so, and the hybrid hasn't tested any other charge. The valence-band top is the perfect cell's highest level, moved by r²SCAN's step from its k-point to the true top, and the gap of 3.2 eV is DD-RSH-CAM's by our DFT code. These values leave out spin–orbit coupling, which widens the ground state's gap by 0.09 eV. DD-RSH-CAM's share of exact exchange falls from 100% at short range to 18% at long range, which is the inverse of the crystal's electronic permittivity, and is half way between at 0.4 Å. Where a band edge is made of d levels whose shell isn't full, DD-RSH-CAM's gap can be far too wide: by 1 to 3 eV in the monoxides from MnO to NiO (Liu et al., 2020, J. Phys.: Condens. Matter 32, 015502). In our tests it is 0.7 eV too wide in TiO₂, whose shell is empty, and in LiCoO₂, whose cobalt has no moment, it is 6.5 eV where HSE06 gives 4.2.", "As the Fermi level rises through the gap, the defect's charge goes from +2 to +1, then 0. (+2/+1) is shallow: no deeper state of its electron was found, and a hydrogen-like model with a calculated band mass of 0.84 free-electron masses binds it by roughly 0.012 eV. (+1/0) is shallow: no deeper state of its electron was found, and a hydrogen-like model with a calculated band mass of 0.84 free-electron masses binds it by under 0.01 eV. No negative state was found to be stable in the gap.", "Counting from the valence-band top, the study from r²SCAN+rVV10's energies, in HSE06's gap of 2.6 eV, has (+2/+1) shallow, about 0.012 eV from the conduction-band bottom by a hydrogen-like model; (+1/0) shallow, under 0.01 eV from the conduction-band bottom by a hydrogen-like model.", "At a charge of +2, its 2 nearest Nb (at first 1.86 to 2.13 Å away) move by 0.1 to 0.5 Å outwards.", "At a charge of +2, DD-RSH-CAM leaves a force of 1.0 eV/Å, net of any in the perfect cell, on an atom, so that state might gain up to some tenths of an eV by relaxing.", "No run was made at a negative charge, since the search stops where PBEsol shows no level of the defect's own for more electrons, so such a state isn't ruled out."]}, "run_times": {"this_property": ["Our DFT code, r²SCAN DFPT permittivity and Born charges with their ground state (46 atoms, 24 k-points, further k-points of its own for the field's response): 6.2 min on 4 vCPUs (Intel Xeon 6975P-C).", "Our DFT code, RPA@r²SCAN dielectric matrix at one q-point with its ground state (46 atoms, 2 k-points, 2,699 empty bands, 100 eV screening cutoff): 6.0 min on 16 vCPUs (Intel Xeon).", "Our DFT code, DD-RSH-CAM single point (46 atoms, 18 k-points): 4.8 min on 32 vCPUs (AMD EPYC).", "Our DFT code, DD-RSH-CAM's screened stand-in single point with band energies (46 atoms, 18 k-points, bands at 2 k-points): 8.5 min on 32 vCPUs (AMD EPYC).", "Our DFT code, r²SCAN single point (46 atoms, 16 k-points): 37 s on 4 vCPUs (AMD EPYC).", "Our DFT code, r²SCAN single point (46 atoms, 64 k-points): 38 s on 16 vCPUs (AMD EPYC).", "Our DFT code, r²SCAN single point with band energies, 2 runs (46 atoms, 16 k-points): 26 s (bands at 10 k-points) and 49 s (bands at 50 k-points) on 16 vCPUs (AMD EPYC).", "Our DFT code, r²SCAN single point with band energies (46 atoms, 36 k-points, bands at 4 k-points): 58 s on 4 vCPUs (Intel Xeon 6975P-C).", "Our DFT code, HSE06 single point with band energies (46 atoms, 18 k-points, bands at 2 k-points): 6.9 min on 32 vCPUs (AMD EPYC).", "Our DFT code, r²SCAN DFPT Γ-point phonons, permittivity and Born charges with their ground state (46 atoms, 24 k-points, further k-points of its own for the field's response): 6.6 min on 16 vCPUs (AMD EPYC).", "pydefect, finite-size charge corrections, 8 runs: 4 to 6 s each on 4 vCPUs (AMD EPYC), summing to 45 s.", "Its runs, timed or not, include those on the perfect crystal, and the semilocal search for the defect's structures."]}}